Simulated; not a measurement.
{"formula": "HfZrO4", "space_group": "P2_1", "property": "point defect", "of": {"defect": "Ce on Zr's site"}, "method": {"name": "HSE06 supercell at one k-point, with the atoms relaxed from where r²SCAN left them after a search in PBEsol, and corrected for its size, with r²SCAN's changes of energy in a larger supercell of 192 atoms", "program": "VASP 6.6.1, with our DFT code for the band gap and the permittivities, and pydefect 0.10.1 for the correction", "known_error": "Levels of a 4f shell weren't checked against measurement, but in r²SCAN Eu's lay 1.1 and 2.9 eV nearer the valence band, in two crystals, than an empirical model of spectra puts them; those tests had no larger supercell and no relaxation in the hybrid."}, "notes": ["Charges from +2 to −2 were calculated, in a supercell of 96 atoms whose images lie 10.5 Å apart. There, at one mean-value k-point, away from Γ, VASP relaxed 42 defect structures with PBEsol, and then, with r²SCAN, the best at each charge that the defect held. A relaxation stops, often at its first step in the second functional, once it is predicted to gain under 4 meV more in the first or 8 meV in the second, and that gain is counted. One that runs out of steps may have up to 50 meV left. The size correction (after Kumagai and Oba) uses a static permittivity of 20 to 26 by axis.", "The remaining notes are on the crystal's structure and ground state.", "The gap in r²SCAN is typically 20 to 30% too narrow, by our tests."], "caution": "Some of these results are doubtful; see the notes after them.", "values": {"host_band_gap_eV": 5.74, "stable_charges": null, "transition_levels": [{"charges": "+2/0", "above_valence_band_eV": null, "below_conduction_band_eV": null}, {"charges": "0/-1", "above_valence_band_eV": 3.37, "below_conduction_band_eV": 2.37}, {"charges": "-1/-2", "above_valence_band_eV": 5.61, "below_conduction_band_eV": 0.13}], "capture_of_a_carrier": {"charge_before": -1, "captures": "hole", "zero_phonon_line_eV": 3.37, "relaxation_energy_eV": 1.0, "mean_phonon_energy_meV": 74, "huang_rhys_factor": 13.5, "classical_barrier_to_nonradiative_capture_eV": 1.41, "emission_peak_if_radiative_eV": 2.37, "emission_width_at_300_K_eV": 0.68}}, "structure": {"cell": {"a": 5.051, "b": 5.078, "c": 5.267, "beta": 90.03}, "sites": [["Hf", "2a", 0.2324, 0, 0.032], ["Zr", "2a", 0.2341, 0.5011, 0.4687], ["O", "2a", 0.0367, 0.2498, 0.7327], ["O", "2a", 0.0386, 0.7501, 0.7709], ["O", "2a", 0.428, 0.1387, 0.3662], ["O", "2a", 0.4338, 0.6433, 0.133]], "relaxed_in": "r²SCAN", "starting_structure": "an ordered model of a disordered alloy, made by putting other elements into a structure from the Materials Project or the Crystallography Open Database and relaxing it with the learned potential PET-OMat"}, "ground_state": {"method": "r²SCAN", "program": "our DFT code", "energy_above_hull_meV_per_atom": 19, "magnetic_order": "none"}, "notes_on_the_results": {"notes": ["VASP then relaxed the perfect cell and five of the defect's structures in HSE06, on the same lattice. The perfect cell's atoms moved by up to 0.03 Å, which gained 0.05 eV, and the defect's structures were given the same moves beforehand. The valence-band top is the perfect cell's highest level, moved by r²SCAN's step from its k-point to the true top. The gap of 5.74 eV is HSE06's by our DFT code on r²SCAN's structure, plus the 0.03 eV by which relaxing widened it at the cell's k-point. These values leave out spin–orbit coupling, which narrows the ground state's gap by 0.03 eV.", "The study in r²SCAN has these doubts. A hole traps itself beside it by 0.60 eV, and in the perfect crystal by 0.58 eV, so the defect hardly binds it, and the energy and levels at a charge of +1 aren't counted. The hybrid started only from its structures, so a level beside a charge of +1 isn't settled here either.", "With r²SCAN, VASP also relaxed the states that are stable or nearly so in a larger supercell, of 192 atoms whose images lie 14.3 Å apart, and corrected them likewise. That changed their energies by 0.00 eV at +2, +0.03 eV at +1, −0.01 eV at 0, −0.03 eV at −1 and −0.03 eV at −2. HSE06 wasn't run in that cell, and its energies at those charges are given the same changes.", "As the Fermi level rises through the gap, the defect's charge seems to go from +2 to 0, then −1, then −2. (+2/0) isn't settled, and came out 0.43 eV above the valence-band top and 5.31 eV below the conduction-band bottom. It takes more than one electron at once, but there the charge +1 lies 0.00 eV higher, so near that a negative U isn't shown. (0/−1) lies 3.37 eV above the valence-band top and 2.37 eV below the conduction-band bottom. (−1/−2) lies 5.61 eV above the valence-band top and 0.13 eV below the conduction-band bottom.", "Counting from the valence-band top, the study from r²SCAN's energies, in HSE06's gap of 5.71 eV on r²SCAN's structure, has (+1/0) at 0.60 eV; (0/−1) at 3.66 eV. That study's energy at a charge of +1 isn't plain r²SCAN's, whose self-interaction tends to spread a carrier. The trapped hole's energy is taken from its orbital, as calculated in the same structure without that carrier. Not all of that study's levels are settled.", "At a charge of 0, it has 7 O at 2.11 to 2.38 Å, where Zr had 7 O at 2.04 to 2.28 Å. At a charge of −1, with one unpaired electron and 97% of the atoms' spin on one Ce, it has 7 O at 2.21 to 2.44 Å, where Zr had 7 O at 2.04 to 2.28 Å. At a charge of −2, with two unpaired electrons and 86% of the atoms' spin on one Ce and one Zr, it has 7 O at 2.21 to 2.48 Å, where Zr had 7 O at 2.04 to 2.28 Å. At a charge of +2, it has 7 O at 2.10 to 2.40 Å, where Zr had 7 O at 2.04 to 2.28 Å, and lies 0.3 Å off the site, and one O atom has moved 1.0 Å off its site.", "The defect's own relaxation in HSE06 gained 0.05 eV at +2, 0.02 eV at +1, 0.01 eV at 0, 0.01 eV at −1 and 0.12 eV at −2. With self-interaction taken out, the study in r²SCAN traps a hole 0.60 eV from the valence-band top, at a charge of +1. Methods can differ by half an eV or more on such a carrier, even on one structure.", "At a charge of −1 the defect can capture a hole from the valence-band top, which frees 3.37 eV. The atoms then move, by 1.4 amu^½ Å in mass-weighted distance, and give 1.00 eV to phonons, so the emission peaks at 2.37 eV. Of that relaxation, 0.32 eV is the correction for the cell's size, mostly for the ions' polarisation beyond it. The motion and its forces are only those within the cell. By the forces that set off that motion, the phonons' mean energy is 74 meV, and so the Huang–Rhys factor is 13. That makes the band 0.64 eV wide at half its height in the cold, and 0.68 eV at 300 K. The two states' parabolas cross 1.4 eV up, which is the classical barrier to capture without light. Any error in HSE06's gap passes into these energies. Stiff modes rule the phonons' mean energy, so the Huang–Rhys factor is a lower bound. This isn't the light of a transition within Ce's own d or f shells, which wasn't calculated. In our one test, HSE06 put the emission of C in GaN 0.6 eV too low.", "Where Ce has a partly filled d or f shell, its levels are less sure, since its starting structures and spins are r²SCAN's, and a hybrid too can misplace such a shell. Spin–orbit coupling is left out, though it is strong in the f shell of Ce. That near the conduction-band bottom, and at so high a charge, (−1/−2) may not lie in the gap at all, given the error of the correction for the cell's size.", "Each charge's spin was chosen in PBEsol, at a k-point that splits degenerate levels, so a higher one may be the true one. An electron that might trap itself beside it wasn't sought. This Ce has no valence electron left to give once the defect's charge is 0, so at +2 the further holes are on the host's atoms, some of which may have formed a new bond. Only the nearest neighbours are listed, so longer bonds may be left out.", "In the study in r²SCAN, the last electron at a charge of −2 is bound hardly more deeply, if at all, than one that traps itself in the perfect crystal, which gains 0.38 eV with its self-interaction avoided. So it may belong or pass to the host, and that charge may not be stable. HSE06 often makes so wide a gap too narrow, by a few tenths of an eV or, in the widest, by over 2 eV, so levels may lie further from one edge or both than is given, and one just inside the true gap may be missed."]}, "run_times": {"this_property": ["Our DFT code, r²SCAN single point (12 atoms, 90 k-points): 17 s on 4 vCPUs (Intel Xeon Platinum 8488C).", "Our DFT code, HSE06 single point with band energies (12 atoms, 36 k-points, bands at 9 k-points): 2.0 min on 16 vCPUs (AMD EPYC).", "Our DFT code, r²SCAN single point with band energies (12 atoms, 128 k-points, bands at 4 k-points): 21 s on 4 vCPUs (Intel Xeon).", "Our DFT code, r²SCAN DFPT Γ-point phonons, permittivity and Born charges with their ground state (12 atoms, 90 k-points, 90-point k-mesh for the density and further k-points of its own for the field's response): 1.8 min on 4 vCPUs (Intel Xeon 6975P-C).", "pydefect, finite-size charge corrections, 58 runs: 2 to 6 s each on 4 vCPUs, summing to 2.6 min.", "Its runs, timed or not, include those on the perfect crystal, and the semilocal search for the defect's structures."]}}